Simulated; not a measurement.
{"material": "amorphous B₀.₉Ti₀.₁O₁.₅₅ on InGaAs₂", "family": "amorphous insulators on silicon, germanium and other cubic channels", "design": {"channel": "InGaAs2", "host": "B", "guest": "Ti", "share": 0.1, "nitrogen": 0}, "what": "one periodic stack of amorphous B₀.₉Ti₀.₁O₁.₅₅ and InGaAs₂(001), with two interfaces", "formula": "Ga24In24Ti7As40B62O119", "method": "A stack is periodic, with two abrupt interfaces on InGaAs₂(001), and has no native oxide, interlayer, hydrogen or fixed charge. Both of the channel's faces end in Ga and In. The insulator has just enough extra anions to take the electrons of the faces' cut bonds. The channel is an unstrained, ordered cell of eight atoms, and not a random alloy. The insulator was melted and quenched between the faces by the learned potential PET-MAD, with every mass set to 25 u, under restraints that keep the channel whole, its back bonds free of anions, the anions apart and the film unpolarised. Then r²SCAN relaxed it for up to about eight steps at one k-point, with the channel's inner planes held, and lined up the two sides by the potentials at their atoms. The insulator's edges are medians over 6 cells of the glass alone, which PET-MAD quenched and r²SCAN relaxed. They are from PBE0 with 1/ε∞ of exact exchange, in one snapshot of PET-MAD's zero-point and 300 K vibrations. The channel's edges are HSE06's at r²SCAN's lattice, with the valence edge raised as spin–orbit coupling raises r²SCAN's. The code is our DFT code, but for the channel's lattice and spin–orbit shift and the glass's ε∞, which are VASP's.", "check_against_measurements": {"summary": "This method failed its check, against internal photoemission from one group on 12 channels and photoemission from seven groups on silicon. Between channels, a change in the insulator's conduction edge over the channel's valence edge was 0.68 eV off (root mean square), where 0.5 was allowed and predicting no change gives 0.70. A change of insulator was 0.69 eV off for electrons, against 0.64, and 0.87 for holes, against 0.92. Without silica, both were about twice as far off as predicting no change. Against internal photoemission, the conduction edges of insulators other than silica lay 0.5 eV too low on silicon, on average, and 0.5 eV too high on germanium. Barriers for holes were 0.7 eV too high on average, and Al₂O₃'s and HfO₂'s on silicon 0.9 to 2.3 eV too high. Nine of the alloy channels weren't compared, SiGe among them. The channel's gap, which the barrier for electrons subtracts, is unchecked, as are the density, the permittivity and the bonds.", "properties": {}}, "caveats": ["The potential feels no long-range field, and it sets where the ions near the interface end up, and so the interface's dipole. Melting eight pairs again in r²SCAN moved their mean barriers by up to 0.7 eV, and the standard errors leave that out.", "A stack has a gap if r²SCAN gives it over 0.3 eV at its one k-point. The others are averaged in, and the mean is unsound if they are the majority.", "By our own rule, a cell is partly crystallised if its cations' strongest Bragg peak is over half a perfect crystal's. Glassy ones have 0.15 to 0.4 of it, and some lie between.", "The hybrid's gaps of these glasses can miss those of real films by about 2 eV either way. Silica's is 9.9 eV against a measured 8.9 (Afanas'ev and Stesmans, 2000)."], "this_stack": {"electron_barrier_ev": 3.663, "hole_barrier_ev": 4.488, "r2scan_gap_at_one_k_point_ev": 1.661}, "mean_of_all_stacks": {"electron_barrier_ev": 3.968, "hole_barrier_ev": 4.183, "percent_with_a_gap": 100.0}, "partly_crystallised": false, "strongest_bragg_peak_of_the_cations": 0.139, "mean_atom_of_the_channel_faces": {"bonds_to_insulator_anions": 2.25, "bonds_to_insulator_cations": 0.125, "bonds_along_the_face": 0.0, "share_with_under_four_bonds": 0.062}, "largest_force_left_ev_angstrom": 0.172, "quench_ps": 14.1, "structure_from_learned_potential": {"lattice_angstrom": [[11.782, 0.0, 0.0], [0.0, 11.782, 0.0], [0.0, 0.0, 34.536]], "sites_fractional": [["Ga", 0.0061, 0.0321, 0.4207], ["In", 0.2774, 0.2546, 0.4262], ["Ga", 0.0229, 0.4874, 0.4319], ["In", 0.231, 0.7501, 0.418], ["Ga", 0.4871, 0.9862, 0.4289], ["In", 0.7654, 0.2664, 0.4271], ["Ga", 0.4986, 0.4909, 0.4144], ["In", 0.7492, 0.7147, 0.4237], ["As", 0.1276, 0.3697, 0.3857], ["As", 0.388, 0.1156, 0.3821], ["As", 0.1011, 0.8832, 0.381], ["As", 0.3805, 0.6292, 0.3803], ["As", 0.621, 0.3656, 0.3793], ["As", 0.882, 0.1406, 0.3796], ["As", 0.6185, 0.8671, 0.3885], ["As", 0.8995, 0.613, 0.383], ["Ga", 0.0053, 0.2569, 0.34], ["In", 0.2479, 0.0002, 0.3404], ["Ga", 0.9945, 0.7475, 0.3401], ["In", 0.2471, 0.4985, 0.34], ["Ga", 0.4985, 0.2429, 0.34], ["In", 0.747, 0.9983, 0.3426], ["Ga", 0.5034, 0.7531, 0.3409], ["In", 0.7543, 0.5024, 0.3403], ["As", 0.1151, 0.125, 0.2985], ["As", 0.385, 0.375, 0.2985], ["As", 0.1151, 0.625, 0.2985], ["As", 0.385, 0.875, 0.2985], ["As", 0.6151, 0.125, 0.2985], ["As", 0.885, 0.375, 0.2985], ["As", 0.6151, 0.625, 0.2985], ["As", 0.885, 0.875, 0.2985], ["Ga", 0.0, 0.0, 0.2559], ["In", 0.25, 0.25, 0.2559], ["Ga", 0.0, 0.5, 0.2559], ["In", 0.25, 0.75, 0.2559], ["Ga", 0.5, 0.0, 0.2559], ["In", 0.75, 0.25, 0.2559], ["Ga", 0.5, 0.5, 0.2559], ["In", 0.75, 0.75, 0.2559], ["As", 0.1151, 0.375, 0.2132], ["As", 0.385, 0.125, 0.2132], ["As", 0.1151, 0.875, 0.2132], ["As", 0.385, 0.625, 0.2132], ["As", 0.6151, 0.375, 0.2132], ["As", 0.885, 0.125, 0.2132], ["As", 0.6151, 0.875, 0.2132], ["As", 0.885, 0.625, 0.2132], ["Ga", 0.0, 0.25, 0.1706], ["In", 0.25, 0.0, 0.1706], ["Ga", 0.0, 0.75, 0.1706], ["In", 0.25, 0.5, 0.1706], ["Ga", 0.5, 0.25, 0.1706], ["In", 0.75, 0.0, 0.1706], ["Ga", 0.5, 0.75, 0.1706], ["In", 0.75, 0.5, 0.1706], ["As", 0.1151, 0.125, 0.1279], ["As", 0.385, 0.375, 0.1279], ["As", 0.1151, 0.625, 0.1279], ["As", 0.385, 0.875, 0.1279], ["As", 0.6151, 0.125, 0.1279], ["As", 0.885, 0.375, 0.1279], ["As", 0.6151, 0.625, 0.1279], ["As", 0.885, 0.875, 0.1279], ["Ga", 0.002, 0.9993, 0.0864], ["In", 0.2498, 0.25, 0.0866], ["Ga", 0.0024, 0.5015, 0.0864], ["In", 0.2497, 0.7496, 0.0826], ["Ga", 0.4992, 0.003, 0.0851], ["In", 0.7524, 0.2466, 0.0858], ["Ga", 0.4978, 0.5061, 0.0867], ["In", 0.7459, 0.7542, 0.0832], ["As", 0.1198, 0.378, 0.0445], ["As", 0.3862, 0.1336, 0.043], ["As", 0.1262, 0.8945, 0.0412], ["As", 0.3925, 0.6265, 0.0414], ["As", 0.6113, 0.3756, 0.0469], ["As", 0.8819, 0.1158, 0.0439], ["As", 0.6117, 0.8872, 0.0407], ["As", 0.8937, 0.6271, 0.0434], ["Ga", 0.0137, 0.2327, 0.0091], ["In", 0.2602, 0.0308, 0.9924], ["Ga", 0.9743, 0.7947, 0.0083], ["In", 0.2737, 0.4793, 0.0019], ["Ga", 0.4906, 0.2707, 0.0016], ["In", 0.7583, 0.9899, 0.9945], ["Ga", 0.4925, 0.7703, 0.9974], ["In", 0.7389, 0.5077, 0.0086], ["Ti", 0.1387, 0.253, 0.5765], ["O", 0.8517, 0.0748, 0.779], ["O", 0.6878, 0.0313, 0.7412], ["O", 0.6195, 0.686, 0.5009], ["B", 0.8232, 0.0641, 0.6057], ["B", 0.5701, 0.2553, 0.7631], ["B", 0.5871, 0.4848, 0.8595], ["O", 0.1614, 0.1033, 0.5691], ["O", 0.8726, 0.9943, 0.5245], ["O", 0.5864, 0.1888, 0.9716], ["O", 0.1557, 0.236, 0.9146], ["O", 0.9261, 0.3958, 0.6567], ["B", 0.1662, 0.3276, 0.8891], ["O", 0.571, 0.3844, 0.6158], ["O", 0.861, 0.8559, 0.983], ["Ti", 0.1554, 0.6177, 0.4933], ["O", 0.4287, 0.2428, 0.9042], ["B", 0.3443, 0.8286, 0.4852], ["B", 0.9809, 0.789, 0.5193], ["B", 0.4457, 0.7751, 0.8211], ["B", 0.3952, 0.1586, 0.9235], ["O", 0.5462, 0.3575, 0.7481], ["O", 0.3723, 0.4245, 0.7229], ["B", 0.6306, 0.7689, 0.6426], ["O", 0.1437, 0.0375, 0.5035], ["B", 0.0199, 0.3407, 0.8303], ["B", 0.033, 0.5457, 0.5783], ["O", 0.7633, 0.1116, 0.9526], ["O", 0.9762, 0.8574, 0.4873], ["O", 0.1989, 0.596, 0.965], ["O", 0.4615, 0.4458, 0.5082], ["B", 0.6793, 0.4235, 0.6116], ["B", 0.6115, 0.6863, 0.8495], ["B", 0.8387, 0.0302, 0.8149], ["O", 0.8514, 0.7844, 0.8098], ["O", 0.375, 0.6329, 0.6293], ["O", 0.7343, 0.0352, 0.6293], ["B", 0.793, 0.0779, 0.7448], ["O", 0.5665, 0.082, 0.5198], ["B", 0.7604, 0.8389, 0.8267], ["O", 0.3674, 0.817, 0.656], ["O", 0.3923, 0.7385, 0.7882], ["B", 0.4952, 0.3892, 0.6456], ["B", 0.0903, 0.6289, 0.6966], ["O", 0.8384, 0.174, 0.5943], ["O", 0.0317, 0.5294, 0.6928], ["O", 0.2743, 0.3174, 0.5829], ["O", 0.9184, 0.0614, 0.8419], ["B", 0.9911, 0.7205, 0.9125], ["O", 0.5306, 0.1556, 0.7476], ["O", 0.8945, 0.0154, 0.4569], ["O", 0.6523, 0.5825, 0.8603], ["B", 0.5454, 0.1501, 0.4887], ["O", 0.4204, 0.3779, 0.4454], ["O", 0.6036, 0.9991, 0.5785], ["O", 0.9043, 0.3341, 0.8318], ["B", 0.3425, 0.8497, 0.6926], ["O", 0.2188, 0.5355, 0.7779], ["O", 0.7048, 0.5301, 0.6233], ["B", 0.7341, 0.6583, 0.5053], ["O", 0.2053, 0.9102, 0.9467], ["O", 0.3938, 0.8242, 0.5209], ["B", 0.0808, 0.4147, 0.5216], ["B", 0.3649, 0.7502, 0.55], ["O", 0.927, 0.8194, 0.553], ["O", 0.4125, 0.0795, 0.8187], ["O", 0.9184, 0.5507, 0.5743], ["O", 0.5699, 0.7764, 0.9506], ["O", 0.3583, 0.8527, 0.9829], ["O", 0.2873, 0.5503, 0.5089], ["O", 0.0905, 0.4616, 0.4851], ["B", 0.2904, 0.8282, 0.9524], ["B", 0.095, 0.2255, 0.9479], ["O", 0.7357, 0.7218, 0.6406], ["B", 0.5833, 0.0534, 0.7557], ["B", 0.7687, 0.6095, 0.6415], ["O", 0.7222, 0.291, 0.8551], ["O", 0.9362, 0.6305, 0.9291], ["O", 0.7406, 0.678, 0.9316], ["B", 0.6935, 0.2006, 0.9572], ["O", 0.2599, 0.394, 0.892], ["Ti", 0.9977, 0.7609, 0.8227], ["O", 0.0826, 0.5903, 0.6106], ["B", 0.1779, 0.1157, 0.4765], ["O", 0.1277, 0.149, 0.9774], ["O", 0.7598, 0.5955, 0.5372], ["O", 0.2961, 0.9542, 0.7007], ["O", 0.6387, 0.2447, 0.7951], ["O", 0.6524, 0.197, 0.5681], ["O", 0.317, 0.2968, 0.7936], ["O", 0.882, 0.4448, 0.517], ["O", 0.8436, 0.1252, 0.7132], ["B", 0.0995, 0.6938, 0.6278], ["O", 0.4439, 0.6232, 0.4766], ["O", 0.5408, 0.706, 0.6559], ["B", 0.9919, 0.3005, 0.6512], ["B", 0.5596, 0.6327, 0.4734], ["B", 0.8287, 0.3307, 0.8618], ["O", 0.1558, 0.909, 0.5535], ["O", 0.1085, 0.7924, 0.6071], ["B", 0.6504, 0.3189, 0.825], ["B", 0.853, 0.5285, 0.5425], ["O", 0.3837, 0.8919, 0.4544], ["O", 0.592, 0.418, 0.8267], ["B", 0.8426, 0.3904, 0.484], ["O", 0.8103, 0.6897, 0.4787], ["B", 0.3417, 0.3949, 0.6006], ["O", 0.0038, 0.2891, 0.9588], ["O", 0.0741, 0.8941, 0.8183], ["B", 0.4815, 0.3929, 0.7173], ["B", 0.0541, 0.3131, 0.7563], ["O", 0.8053, 0.4925, 0.9493], ["B", 0.1398, 0.6134, 0.7678], ["O", 0.8881, 0.4153, 0.4476], ["B", 0.6501, 0.97, 0.6135], ["O", 0.1442, 0.3358, 0.7329], ["B", 0.9303, 0.202, 0.7113], ["O", 0.2645, 0.1895, 0.481], ["B", 0.3513, 0.8049, 0.7594], ["O", 0.4396, 0.6727, 0.5647], ["B", 0.6463, 0.6924, 0.9556], ["Ti", 0.2634, 0.3997, 0.7588], ["O", 0.1255, 0.1141, 0.4403], ["O", 0.0761, 0.9642, 0.8983], ["O", 0.3904, 0.3621, 0.9724], ["B", 0.3965, 0.5397, 0.4995], ["B", 0.8268, 0.6036, 0.9348], ["O", 0.7541, 0.955, 0.825], ["O", 0.6286, 0.6259, 0.9875], ["O", 0.0459, 0.6938, 0.5195], ["B", 0.8001, 0.3844, 0.9313], ["B", 0.9137, 0.9567, 0.4894], ["O", 0.9571, 0.2628, 0.7439], ["O", 0.2482, 0.762, 0.478], ["B", 0.1564, 0.0194, 0.5424], ["B", 0.284, 0.6276, 0.9413], ["B", 0.4644, 0.357, 0.4829], ["O", 0.7323, 0.3124, 0.9506], ["Ti", 0.2882, 0.1478, 0.7988], ["O", 0.2934, 0.7388, 0.9281], ["B", 0.394, 0.5983, 0.5924], ["B", 0.7462, 0.2416, 0.5853], ["O", 0.0718, 0.3414, 0.7948], ["O", 0.1015, 0.4928, 0.5516], ["O", 0.5252, 0.4507, 0.8904], ["O", 0.9981, 0.7295, 0.874], ["B", 0.8962, 0.9309, 0.5571], ["O", 0.4488, 0.8864, 0.8319], ["O", 0.4976, 0.6928, 0.8424], ["O", 0.0653, 0.6525, 0.795], ["O", 0.608, 0.5876, 0.4404], ["O", 0.2585, 0.7429, 0.5661], ["O", 0.5348, 0.3986, 0.6824], ["O", 0.1175, 0.6193, 0.4411], ["O", 0.3668, 0.4924, 0.581], ["O", 0.3689, 0.5546, 0.9318], ["O", 0.985, 0.2126, 0.6766], ["B", 0.4286, 0.7207, 0.6478], ["O", 0.8652, 0.5883, 0.6621], ["B", 0.1738, 0.8173, 0.5762], ["O", 0.8902, 0.9771, 0.5928], ["O", 0.2938, 0.9035, 0.7676], ["O", 0.0838, 0.3486, 0.8627], ["B", 0.4625, 0.9794, 0.8089], ["O", 0.3709, 0.7754, 0.7219], ["O", 0.3622, 0.0759, 0.9431], ["B", 0.2793, 0.9844, 0.7387], ["O", 0.6774, 0.7804, 0.8449], ["O", 0.5589, 0.106, 0.4524], ["O", 0.0474, 0.7949, 0.9367], ["O", 0.0766, 0.3034, 0.5301], ["B", 0.1065, 0.8908, 0.9254], ["Ti", 0.0643, 0.0183, 0.8481], ["O", 0.756, 0.3555, 0.5929], ["O", 0.1677, 0.119, 0.8309], ["O", 0.8559, 0.374, 0.8973], ["Ti", 0.3977, 0.4084, 0.9166], ["B", 0.941, 0.5037, 0.6693], ["O", 0.3834, 0.3736, 0.6369], ["O", 0.5116, 0.2597, 0.4948], ["O", 0.5303, 0.9695, 0.7764], ["O", 0.6079, 0.8769, 0.6312], ["O", 0.1362, 0.6587, 0.7313], ["O", 0.256, 0.0914, 0.7503], ["O", 0.7633, 0.3078, 0.4845], ["B", 0.6095, 0.0949, 0.556], ["O", 0.1098, 0.7025, 0.6668], ["O", 0.057, 0.2905, 0.6188]]}, "structure_after_r2scan": {"lattice_angstrom": [[11.782, 0.0, 0.0], [0.0, 11.782, 0.0], [0.0, 0.0, 34.536]], "sites_fractional": [["Ga", 0.0057, 0.0315, 0.4221], ["In", 0.2751, 0.2517, 0.4268], ["Ga", 0.0217, 0.487, 0.4328], ["In", 0.2305, 0.7478, 0.4208], ["Ga", 0.4868, 0.9782, 0.4298], ["In", 0.7634, 0.2681, 0.4288], ["Ga", 0.4957, 0.4928, 0.4151], ["In", 0.7488, 0.7156, 0.4242], ["As", 0.1255, 0.3673, 0.3865], ["As", 0.3894, 0.1132, 0.3835], ["As", 0.1009, 0.881, 0.3827], ["As", 0.3778, 0.6297, 0.3809], ["As", 0.6192, 0.3654, 0.3805], ["As", 0.8811, 0.1418, 0.381], ["As", 0.6177, 0.8646, 0.3883], ["As", 0.8999, 0.6139, 0.3836], ["Ga", 0.0045, 0.256, 0.3402], ["In", 0.2472, 0.9989, 0.3414], ["Ga", 0.9954, 0.7479, 0.3404], ["In", 0.2456, 0.4971, 0.3407], ["Ga", 0.4978, 0.2423, 0.3405], ["In", 0.747, 0.9984, 0.3433], ["Ga", 0.5021, 0.7516, 0.3409], ["In", 0.7537, 0.5015, 0.3411], ["As", 0.1151, 0.125, 0.2985], ["As", 0.385, 0.375, 0.2985], ["As", 0.1151, 0.625, 0.2985], ["As", 0.385, 0.875, 0.2985], ["As", 0.6151, 0.125, 0.2985], ["As", 0.885, 0.375, 0.2985], ["As", 0.6151, 0.625, 0.2985], ["As", 0.885, 0.875, 0.2985], ["Ga", 0.0, 0.0, 0.2559], ["In", 0.25, 0.25, 0.2559], ["Ga", 0.0, 0.5, 0.2559], ["In", 0.25, 0.75, 0.2559], ["Ga", 0.5, 0.0, 0.2559], ["In", 0.75, 0.25, 0.2559], ["Ga", 0.5, 0.5, 0.2559], ["In", 0.75, 0.75, 0.2559], ["As", 0.1151, 0.375, 0.2132], ["As", 0.385, 0.125, 0.2132], ["As", 0.1151, 0.875, 0.2132], ["As", 0.385, 0.625, 0.2132], ["As", 0.6151, 0.375, 0.2132], ["As", 0.885, 0.125, 0.2132], ["As", 0.6151, 0.875, 0.2132], ["As", 0.885, 0.625, 0.2132], ["Ga", 0.0, 0.25, 0.1706], ["In", 0.25, 0.0, 0.1706], ["Ga", 0.0, 0.75, 0.1706], ["In", 0.25, 0.5, 0.1706], ["Ga", 0.5, 0.25, 0.1706], ["In", 0.75, 0.0, 0.1706], ["Ga", 0.5, 0.75, 0.1706], ["In", 0.75, 0.5, 0.1706], ["As", 0.1151, 0.125, 0.1279], ["As", 0.385, 0.375, 0.1279], ["As", 0.1151, 0.625, 0.1279], ["As", 0.385, 0.875, 0.1279], ["As", 0.6151, 0.125, 0.1279], ["As", 0.885, 0.375, 0.1279], ["As", 0.6151, 0.625, 0.1279], ["As", 0.885, 0.875, 0.1279], ["Ga", 0.0003, 0.0004, 0.0862], ["In", 0.2504, 0.2484, 0.0865], ["Ga", 0.003, 0.4991, 0.0865], ["In", 0.2515, 0.747, 0.0831], ["Ga", 0.4989, 0.0031, 0.0852], ["In", 0.7541, 0.2447, 0.0856], ["Ga", 0.4972, 0.5048, 0.0866], ["In", 0.7459, 0.7534, 0.0839], ["As", 0.117, 0.3732, 0.0441], ["As", 0.3806, 0.1251, 0.0426], ["As", 0.1229, 0.8889, 0.0423], ["As", 0.3913, 0.623, 0.0411], ["As", 0.6072, 0.3698, 0.0471], ["As", 0.8775, 0.1108, 0.0426], ["As", 0.6119, 0.8853, 0.0415], ["As", 0.8892, 0.6208, 0.0431], ["Ga", 0.0122, 0.2268, 0.0088], ["In", 0.2515, 0.016, 0.9929], ["Ga", 0.9681, 0.7893, 0.0114], ["In", 0.2742, 0.4705, 0.0026], ["Ga", 0.4885, 0.2594, 0.0025], ["In", 0.7545, 0.9808, 0.9922], ["Ga", 0.4943, 0.7682, 0.998], ["In", 0.7286, 0.5063, 0.0087], ["Ti", 0.1061, 0.2519, 0.584], ["O", 0.8254, 0.0539, 0.7822], ["O", 0.6568, 0.9989, 0.7492], ["O", 0.613, 0.6852, 0.5014], ["B", 0.8031, 0.0645, 0.6059], ["B", 0.5367, 0.218, 0.7712], ["B", 0.5935, 0.4569, 0.8625], ["O", 0.1219, 0.1007, 0.5762], ["O", 0.8675, 0.9938, 0.5259], ["O", 0.583, 0.1709, 0.9739], ["O", 0.1421, 0.2202, 0.9119], ["O", 0.8983, 0.404, 0.6644], ["B", 0.1651, 0.3123, 0.8879], ["O", 0.5683, 0.3905, 0.6237], ["O", 0.8665, 0.8538, 0.9819], ["Ti", 0.1546, 0.6104, 0.4967], ["O", 0.4223, 0.2213, 0.9053], ["B", 0.3493, 0.8168, 0.4867], ["B", 0.9902, 0.7964, 0.5221], ["B", 0.4134, 0.7275, 0.8182], ["B", 0.3892, 0.1368, 0.9244], ["O", 0.5148, 0.3188, 0.7548], ["O", 0.3438, 0.3717, 0.7235], ["B", 0.624, 0.771, 0.6418], ["O", 0.1291, 0.0579, 0.5086], ["B", 0.0185, 0.3141, 0.8299], ["B", 0.0328, 0.5616, 0.5771], ["O", 0.7596, 0.1036, 0.9507], ["O", 0.9848, 0.8645, 0.4901], ["O", 0.2091, 0.5757, 0.9612], ["O", 0.4604, 0.4399, 0.5087], ["B", 0.6745, 0.4268, 0.6147], ["B", 0.5844, 0.6573, 0.8483], ["B", 0.816, 0.0007, 0.8172], ["O", 0.8301, 0.742, 0.822], ["O", 0.3775, 0.6143, 0.6292], ["O", 0.715, 0.0431, 0.6308], ["B", 0.7576, 0.0558, 0.75], ["O", 0.5474, 0.0796, 0.5226], ["B", 0.7351, 0.8059, 0.83], ["O", 0.3628, 0.8011, 0.6536], ["O", 0.3643, 0.6952, 0.784], ["B", 0.4881, 0.3716, 0.651], ["B", 0.0889, 0.6355, 0.6937], ["O", 0.8202, 0.1712, 0.5917], ["O", 0.0335, 0.5347, 0.6873], ["O", 0.2428, 0.3118, 0.592], ["O", 0.894, 0.0285, 0.8452], ["B", 0.9979, 0.6861, 0.9099], ["O", 0.4954, 0.118, 0.7564], ["O", 0.8942, 0.0159, 0.4585], ["O", 0.6381, 0.5654, 0.8633], ["B", 0.5383, 0.1435, 0.4897], ["O", 0.4179, 0.3772, 0.4454], ["O", 0.5715, 0.0094, 0.584], ["O", 0.9077, 0.2924, 0.8373], ["B", 0.332, 0.8265, 0.6902], ["O", 0.1895, 0.5045, 0.7692], ["O", 0.7062, 0.5342, 0.6232], ["B", 0.729, 0.668, 0.5066], ["O", 0.1968, 0.8876, 0.9471], ["O", 0.4047, 0.8078, 0.5213], ["B", 0.0741, 0.4157, 0.524], ["B", 0.373, 0.7396, 0.5516], ["O", 0.9369, 0.8267, 0.5559], ["O", 0.3725, 0.0326, 0.8222], ["O", 0.9175, 0.5581, 0.5751], ["O", 0.5769, 0.7862, 0.9517], ["O", 0.3538, 0.8415, 0.9837], ["O", 0.2887, 0.5469, 0.5109], ["O", 0.0886, 0.4526, 0.4867], ["B", 0.2885, 0.8128, 0.9529], ["B", 0.089, 0.2149, 0.9469], ["O", 0.7309, 0.7299, 0.6376], ["B", 0.5504, 0.0158, 0.7627], ["B", 0.7664, 0.6186, 0.64], ["O", 0.7252, 0.2403, 0.8558], ["O", 0.9284, 0.6031, 0.924], ["O", 0.7435, 0.6787, 0.933], ["B", 0.6871, 0.1889, 0.9577], ["O", 0.2579, 0.3772, 0.8951], ["Ti", 0.9818, 0.7241, 0.8231], ["O", 0.0838, 0.6153, 0.6071], ["B", 0.1705, 0.1241, 0.4794], ["O", 0.1246, 0.1413, 0.977], ["O", 0.7583, 0.6089, 0.539], ["O", 0.282, 0.9279, 0.6997], ["O", 0.6051, 0.2059, 0.8032], ["O", 0.631, 0.202, 0.5697], ["O", 0.284, 0.2607, 0.7927], ["O", 0.8755, 0.457, 0.5172], ["O", 0.7931, 0.1114, 0.7176], ["B", 0.1037, 0.7141, 0.6265], ["O", 0.4427, 0.6138, 0.4752], ["O", 0.5401, 0.6988, 0.6539], ["B", 0.9483, 0.3021, 0.6557], ["B", 0.558, 0.6303, 0.4732], ["B", 0.8239, 0.296, 0.8643], ["O", 0.1869, 0.9226, 0.553], ["O", 0.1207, 0.8156, 0.6078], ["B", 0.6469, 0.2801, 0.8298], ["B", 0.8498, 0.5396, 0.5434], ["O", 0.3859, 0.8797, 0.4552], ["O", 0.6166, 0.3918, 0.8305], ["B", 0.8377, 0.3981, 0.4851], ["O", 0.8046, 0.7046, 0.4803], ["B", 0.3287, 0.3789, 0.6052], ["O", 0.0005, 0.2814, 0.9582], ["O", 0.0435, 0.8633, 0.8159], ["B", 0.4567, 0.3499, 0.7218], ["B", 0.0197, 0.2869, 0.7541], ["O", 0.7854, 0.4849, 0.9479], ["B", 0.1178, 0.5921, 0.763], ["O", 0.8856, 0.4173, 0.4485], ["B", 0.6283, 0.9774, 0.6168], ["O", 0.1072, 0.2976, 0.7285], ["B", 0.8764, 0.1909, 0.7128], ["O", 0.2579, 0.1978, 0.483], ["B", 0.328, 0.7671, 0.7557], ["O", 0.4364, 0.6477, 0.5635], ["B", 0.6488, 0.6982, 0.9562], ["Ti", 0.2256, 0.3596, 0.7567], ["O", 0.1248, 0.1132, 0.4423], ["O", 0.07, 0.9323, 0.8965], ["O", 0.3918, 0.3535, 0.9725], ["B", 0.3966, 0.5343, 0.5001], ["B", 0.8187, 0.5924, 0.9333], ["O", 0.7356, 0.9204, 0.8246], ["O", 0.625, 0.6314, 0.9879], ["O", 0.053, 0.7005, 0.5226], ["B", 0.7821, 0.3751, 0.9311], ["B", 0.915, 0.9592, 0.4913], ["O", 0.9151, 0.2481, 0.745], ["O", 0.2499, 0.755, 0.4808], ["B", 0.1473, 0.0297, 0.5465], ["B", 0.2952, 0.6118, 0.9385], ["B", 0.4627, 0.3536, 0.4824], ["O", 0.7196, 0.3029, 0.9522], ["Ti", 0.2594, 0.1114, 0.7987], ["O", 0.3029, 0.7255, 0.9282], ["B", 0.3925, 0.5765, 0.5924], ["B", 0.7289, 0.2426, 0.5853], ["O", 0.0517, 0.3191, 0.7914], ["O", 0.0998, 0.5038, 0.5507], ["O", 0.5356, 0.413, 0.8927], ["O", 0.0233, 0.6873, 0.8718], ["B", 0.8898, 0.9324, 0.5589], ["O", 0.4038, 0.8358, 0.8321], ["O", 0.4728, 0.6459, 0.8377], ["O", 0.0383, 0.6209, 0.7901], ["O", 0.6097, 0.588, 0.4404], ["O", 0.2747, 0.753, 0.5719], ["O", 0.5197, 0.3626, 0.6889], ["O", 0.1176, 0.6149, 0.4445], ["O", 0.3604, 0.4698, 0.5831], ["O", 0.3813, 0.542, 0.9273], ["O", 0.9156, 0.208, 0.6762], ["B", 0.4272, 0.7064, 0.6461], ["O", 0.8639, 0.6031, 0.6609], ["B", 0.193, 0.8339, 0.5779], ["O", 0.8659, 0.9731, 0.5945], ["O", 0.2666, 0.8629, 0.7649], ["O", 0.0993, 0.3362, 0.8566], ["B", 0.4228, 0.9329, 0.8118], ["O", 0.3583, 0.7473, 0.7183], ["O", 0.3561, 0.0545, 0.9442], ["B", 0.2563, 0.949, 0.7377], ["O", 0.6364, 0.7589, 0.842], ["O", 0.5601, 0.0943, 0.4548], ["O", 0.0465, 0.7629, 0.9348], ["O", 0.0576, 0.3093, 0.5371], ["B", 0.1027, 0.8611, 0.9244], ["Ti", 0.0398, 0.9845, 0.8476], ["O", 0.7443, 0.3551, 0.5944], ["O", 0.1335, 0.0919, 0.8287], ["O", 0.8351, 0.3618, 0.8967], ["Ti", 0.3991, 0.3899, 0.9174], ["B", 0.9321, 0.5131, 0.6695], ["O", 0.3793, 0.3511, 0.6395], ["O", 0.509, 0.2548, 0.4932], ["O", 0.497, 0.9273, 0.7807], ["O", 0.5948, 0.88, 0.634], ["O", 0.1258, 0.6584, 0.7302], ["O", 0.2283, 0.0537, 0.7508], ["O", 0.7579, 0.316, 0.4861], ["B", 0.5846, 0.0994, 0.5592], ["O", 0.1115, 0.715, 0.666], ["O", 0.0209, 0.2927, 0.6253]]}, "definitions": "The barrier for holes is the channel's valence edge less the insulator's, and that for electrons is the insulator's conduction edge less the channel's. By our own rule, the glass's valence edge passes over one filled level for every 20 anions, which in oxides usually puts it 0.2 to 0.7 eV under the highest, and with nitrogen can put it further. Its conduction edge passes over up to as many empty levels that are spread over fewer than ten atoms.", "run_times": ["r²SCAN and HSE06 on the channel's crystal in our DFT code (8 atoms): 279 s on 16 vCPUs (AMD EPYC).", "melt, quench and vibrations of the glass with PET-MAD, 6 runs (130 atoms): 2,050 to 2,421 s each on 4 vCPUs (Intel Xeon).", "r²SCAN relaxation of the glass in our DFT code, 6 runs (130 atoms): 234 to 874 s each on 16 vCPUs (AMD EPYC).", "levels of the glass in our DFT code, once with HSE06 and twice with dielectric-dependent PBE0, 6 runs (130 atoms): 256 to 439 s each on 16 vCPUs (AMD EPYC).", "melt and quench of the insulator on the channel with PET-MAD, 10 runs (276 atoms): 1,134 to 2,236 s each on 16 vCPUs (AMD EPYC).", "r²SCAN relaxation of the stack in our DFT code, 10 runs (276 atoms): 348 to 703 s each on 16 vCPUs (AMD EPYC, Intel Xeon)."]}